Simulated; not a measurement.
{"formula": "Bi3FeMo2O12", "space_group": "C2/c", "property": "the electronic and static permittivities, Born charges and optical vibrations at Γ", "method": {"name": "the dielectric response, starting from the crystal as relaxed in r²SCAN+D3", "program": "our DFT code", "run_in": "r²SCAN+D3, with HSE06's ε∞", "as_run": ["Our DFT code calculated the vibrations at Γ and the Born charges in r²SCAN+D3, from the forces and the Berry phases with atoms moved, for the relaxed crystal, in its magnetic order and averaged over that order's domains. Perturbation theory here doesn't take that functional with spin, so the electronic permittivity is HSE06's, on the same structure. In our tests HSE06's electronic permittivity was 5% below the measured one in MnO, and 7 to 25% below PBEsol+U's in four oxides."], "by_quantity": ["birefringence: HSE06, on the structure from r²SCAN+D3, of the electrons alone, at long wavelengths; in size", "electronic permittivity: HSE06, on the structure from r²SCAN+D3", "refractive index: HSE06, on the structure from r²SCAN+D3, of the electrons alone, at long wavelengths"], "in_general": "Perturbation theory gives the electronic permittivity and, except in most magnets, the Born charges. Where it can't take the ground state's functional, another stands in. Harmonic vibrations give the ions' part. Against measurements, r²SCAN's electronic permittivity was typically 5% off (HSE06's 2%), at worst 31% high or 66% low, and the top frequency 3%. Across 120 crystals, r²SCAN's static permittivity was typically 4% off below 20, and 21% above. Our DFT code gives the electrons' response and force constants. A repeat uses VASP. Our own scripts take slopes where runs give only forces or Berry phases, impose symmetry and sum rules, find the modes, and apply Gonze and Lee's formulas."}, "notes": ["Our DFT code calculated the vibrations at Γ and the Born charges in r²SCAN+D3, from the forces and the Berry phases with atoms moved, for the relaxed crystal, in its magnetic order and averaged over that order's domains. Perturbation theory here doesn't take that functional with spin, so the electronic permittivity is HSE06's, on the same structure. In our tests HSE06's electronic permittivity was 5% below the measured one in MnO, and 7 to 25% below PBEsol+U's in four oxides."], "caution": "Some of these results are doubtful; see the notes after them.", "values": {"electronic_permittivity": "5.18 (in HSE06, on the structure from r²SCAN+D3)", "static_permittivity": 25.2, "refractive_index": "2.275 (in HSE06, on the structure from r²SCAN+D3)", "birefringence": "0.097 (in HSE06, on the structure from r²SCAN+D3)", "lowest_optical_vibration_at_Γ_in_cm⁻¹": "52 (in r²SCAN+D3)", "highest_vibration_at_Γ_without_the_longitudinal_shift_in_cm⁻¹": "899 (in r²SCAN+D3)", "highest_vibration_at_Γ_with_the_longitudinal_shift_in_cm⁻¹": 909}, "structure": {"cell": {"a": 16.868, "b": 11.584, "c": 5.26, "beta": 107.5}, "sites": [["Bi", "4e", 0, 0.151, 0.25], ["Bi", "8f", 0.1515, 0.3867, 0.4069], ["Fe", "4e", 0, 0.6212, 0.25], ["Mo", "8f", 0.1682, 0.1266, 0.9221], ["O", "8f", 0.0499, 0.2939, 0.5291], ["O", "8f", 0.0878, 0.4573, 0.0031], ["O", "8f", 0.0911, 0.045, 0.6924], ["O", "8f", 0.1153, 0.2083, 0.117], ["O", "8f", 0.2176, 0.2118, 0.7393], ["O", "8f", 0.2462, 0.0404, 0.1433]], "relaxed_in": "r²SCAN+D3", "starting_structure": "a calculated one from the Materials Project"}, "notes_on_the_results": {"notes": ["Electronic permittivity ε∞, with the ions held: 4.90 along b, and from 5.28 to 5.34 in the plane of a and c, with a mean of 5.18. Well below the gap and above the vibrations, the mean gives a refractive index of 2.275, and the birefringence is 0.097.", "Born charges in e, as means over directions, with their range over an element's sites: Bi +5.01 to +5.19, Fe +3.43, Mo +5.37, O −2.72 to −2.10.", "Static permittivity, with the ions free and the cell held: 25.1 along b, and from 23.8 to 26.7 in the plane of a and c, with a mean of 25.2. Of the 20.0 that the ions add to the mean, 3.48 comes from the vibration at 80 cm⁻¹ (kinetic energy 37% Bi, 31% Mo and 31% O), 3.37 from that at 84 cm⁻¹ (41% Mo, 38% O and 19% Bi) and 2.73 from that at 116 cm⁻¹ (45% O, 32% Bi and 23% Mo). The lowest vibration that adds 0.1 or more is at 67 cm⁻¹ (68% Bi, 18% Mo and 11% O), and adds 0.18. The polar vibrations' mean frequency, weighted by what each adds and taken over inverse squares, is 110 cm⁻¹.", "Optical vibrations at Γ, without the longitudinal shift, run from 52 to 899 cm⁻¹, and number 105. The lowest one's kinetic energy is 89% Bi, and the highest one's 98% O. With the field that a long polar wave brings, the highest frequency in any direction is 909 cm⁻¹, and that vibration's kinetic energy is 91% O.", "A comparison in PBEsol, with a U of 3.5 eV on Fe and 4.38 eV on Mo, without dispersion forces, on the crystal relaxed again, gave no result. One of its runs stopped before its end."], "on_the_method": {"caveats": ["D3's coefficients change steeply with this crystal's size, which may have given it a false cell, energy, modulus or magnetic order."]}}, "run_times": {"this_calculation": ["Our DFT code, r²SCAN+D3 finite-difference Γ-point phonons with their ground state (72 atoms, 3×3×3 k-mesh, spin-polarised): 7.3 h on 16 vCPUs (AMD EPYC).", "Our DFT code, r²SCAN+D3 single point with Berry-phase polarisation, 109 runs (72 atoms, 3×3×3 k-mesh, spin-polarised): 8.1 to 42 min each on 16 vCPUs, summing to 31 h.", "Our DFT code, HSE06 single point (72 atoms, 8 k-points, spin-polarised): 3.6 min on 16 vCPUs (AMD EPYC).", "Our DFT code, HSE06 DFPT permittivity and Born charges with their ground state (72 atoms, 8 k-points, spin-polarised): 13 h on 32 vCPUs (Intel Xeon).", "Our DFT code, PBEsol+U single point, 2 runs (72 atoms, spin-polarised): 47 s (18 k-points) and 71 s (48 k-points) on 16 vCPUs (AMD EPYC).", "Our DFT code, PBEsol+U relaxation (72 atoms, 18 k-points, spin-polarised, 6 steps): 63 s on 16 vCPUs (AMD EPYC).", "Our DFT code, PBEsol+U single point with band energies, 3 runs (72 atoms, 48 k-points, spin-polarised): from 1.8 min (bands at 37 k-points) to 2.8 min (bands at 23 k-points) on 16 vCPUs, summing to 6.5 min.", "Our DFT code, PBEsol+U DFPT Γ-point phonons, permittivity and Born charges with their ground state, unfinished (72 atoms, 3×3×3 k-mesh, spin-polarised): 20 h on 32 vCPUs (Intel Xeon).", "Together these used 1679 vCPU-hours."]}}